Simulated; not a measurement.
{"material": "A free film of rutile (P4₂/mnm) TiO2 with (001) faces, 10 layers of cations thick, in a 2×2 cell, at its crystal's own lattice, with 2 × (O replaced by 2 F) on each face of the cell", "series": ["A free film of rutile (P4₂/mnm) TiO2 with (001) faces, 10 layers of cations thick, in a 2×2 cell, at its crystal's own lattice, with both faces ended alike. What changes is the ending.", "A free film of rutile (P4₂/mnm) TiO2 with (001) faces, 10 layers of cations thick, in a 2×2 cell, at its crystal's own lattice, with n × (O replaced by 2 F) on each face of the cell. What changes is the number n."], "method": "Plane-wave PAW DFT in VASP 6.6.1, with static nuclei and a 600 eV cutoff, on a neutral periodic film of Ti40O76F8 with 14 Å of vacuum and a dipole correction. It was cut from the crystal's r²SCAN+rVV10 structure (indexed on a cell of 4.584, 4.584 and 2.951 Å at 90.0°, 90.0° and 90.0°), with a face of 9.168 × 9.168 Å at 90.0°. Energies are on a 1×1 k-mesh that is shifted off Γ. Levels are on a 2×2 one with Γ, which can miss a band's edge, and so are HSE06's energies, as differences from r²SCAN+rVV10's. One-shot HSE06 is HSE06's energy and levels on r²SCAN+rVV10's orbitals, without self-consistency. There is no vibrational energy, substrate or electrode. The learned potential PET-MAD, with an electrostatic term of ours, relaxed 519 arrangements of a face on 1 cut of the crystal, with the inside held, and then 48 whole films. With its steps, r²SCAN+rVV10 relaxed 6 structures, and this is the lowest that keeps the phase. The others ended +0.30, +0.30, +0.30, +0.32 and +0.55 eV from it. No larger cell was searched, and no other phase unless the film fell into it. Its cations were cut only as they can be in the face's smallest cell. Every atom was free, with no symmetry. The other functionals' values are single points on that structure and on its crystal's. By our own marks, a film keeps its phase if at most a twentieth of its middle layers' bonds break, as few are new, and as vectors they lie within 0.35 Å of the crystal's on average. A bond that moves by over 1.2 Å counts as broken.", "known_errors": ["We have no measured energy for this sort of ending.", "The crystals' ionisation energies in HSE06, one-shot or self-consistent, against 9 from photoemission on oxides and GaN: 7% off on average (our mark is 10%), and 3 are too large in size; the changes between them are 71% off (mark 50%), and 24 of 27 go the right way. This missed our marks.", "A search with twice the effort, from another seed, found a lower form, by over 0.02 J/m², in 3 of 34 films with an ending or moved ions that keep their phase. The largest gain was 0.09 J/m², or 8% of their mean surface energy.", "The records give the forms so found, but a film with no such start may have missed as much.", "In PBEsol, Quantum ESPRESSO's energies for each area differ from VASP's by 1.1% on average, in 82 of our bare films.", "On average over the 83 of our bare TiO2 films that had both, one-shot HSE06 differs from self-consistent HSE06 by 1.2% in the energy for each area, -0.04 eV (-0.4%) in the ionisation energy and +0.40 eV (+10.1%) in the gap.", "All these functionals put the anatase, brookite and α-PbO₂-type crystals under rutile, but calorimetry has the first two 27 and 7 meV per cation over it (Ranade et al., 2002), so comparisons of TiO2's phases are biased against rutile."], "thickness_at_the_crystal's_density_nm": 1.48, "r²SCAN+rVV10_phase": "Of the 144 bonds that its middle has as cut, it has broken 0, and it has made 0 new. As vectors they lie 0.16 Å from the crystal's. The coordination there is 5.6. So it keeps its phase.", "energies": {"about": "The film's energy over that of its crystal and the gases, for the area of its two faces, so it's their mean. The cell takes up 8 HF and gives off 4 H2O, as free molecules at 0 K.", "surface_energy_J_per_m2": {"r²SCAN+rVV10": 0.778, "r²SCAN": 0.565, "PBEsol": 0.524, "LDA": 0.698, "one-shot HSE06": 0.475, "spread_as_percent_of_the_main_value": 39}, "the_compound's_usual_phase": "rutile (P4₂/mnm)", "the_film's_energy_over_that_phase's_crystal_and_the_gases_meV_per_cation": {"r²SCAN+rVV10": 204.1, "r²SCAN": 148.3, "PBEsol": 137.5, "LDA": 183.1, "one-shot HSE06": 124.5}, "coverage": "2.38 × (O replaced by 2 F) per nm²", "energy_of_the_change_from_the_bare_film_eV": {"for": "each (O replaced by 2 F)", "r²SCAN+rVV10": -2.338, "r²SCAN": -2.28, "PBEsol": -2.067, "LDA": -2.335, "one-shot HSE06": -2.205, "methods_agree_on_the_sign": "yes"}}, "r²SCAN+rVV10_stress": {"about": "The film's stress beyond its crystal's, as the mean of its two faces. It's positive where a face would shrink, and x is along the cell's first axis.", "surface_stress_N_per_m": {"xx": -0.55, "yy": -0.55, "xy": -0.04}}, "levels_eV": {"the_top's_vacuum_over_the_bottom's": {"r²SCAN+rVV10": -0.01, "r²SCAN": -0.01, "PBEsol": 0.0, "LDA": -0.01}, "about_the_edges": "Against the vacuum beside each face. The film's own edges are its last filled and first empty levels, wherever in the film they lie. The crystal's edges are those of the bulk, placed by the mean potential at the middle layers' cations, so they leave out surface states and confinement.", "the_film's_own_edges": {"r²SCAN+rVV10": {"top": {"ionisation_energy": 7.81, "electron_affinity": 5.2}, "bottom": {"ionisation_energy": 7.82, "electron_affinity": 5.22}, "gap": 2.61}, "one-shot HSE06": {"top": {"ionisation_energy": 8.5, "electron_affinity": 4.31}, "bottom": {"ionisation_energy": 8.52, "electron_affinity": 4.33}, "gap": 4.19}}, "the_crystal's_edges": {"r²SCAN+rVV10": {"top": {"ionisation_energy": 7.58, "electron_affinity": 5.37}, "bottom": {"ionisation_energy": 7.6, "electron_affinity": 5.39}, "gap": 2.22}, "one-shot HSE06": {"top": {"ionisation_energy": 8.26, "electron_affinity": 4.45}, "bottom": {"ionisation_energy": 8.28, "electron_affinity": 4.47}, "gap": 3.82}}, "change_in_the_crystal's_ionisation_energy_from_the_bare_film_as_the_faces'_mean": {"r²SCAN+rVV10": 1.63, "one-shot HSE06": 1.63, "methods_agree_on_the_sign": "yes"}}, "r²SCAN+rVV10_structure": {"about": "Coordinations are Hoppe's effective ones, with their weighted bond lengths. An anion's charge is Bader's, with its hydrogens'. A face's anions are those down to 1.2 Å under its outer layer of cations.", "space_group_within_0.05_A": "P1", "its_cut_leaves_two_like_faces": true, "the_crystal": {"coordination": 6.0, "bond_A": 1.954, "bader_charge_e": 2.37, "anions": ["16 O on 3 cations at 1.95 Å, -1.18 e"]}, "layers_of_cations_from_the_top": {"coordination": [4.2, 5.1, 5.5, 5.6, 5.7, 5.7, 5.6, 5.5, 5.1, 4.2], "bond_A": [1.83, 1.915, 1.936, 1.941, 1.943, 1.943, 1.941, 1.936, 1.916, 1.829], "bader_charge_e": [2.28, 2.35, 2.34, 2.35, 2.35, 2.35, 2.35, 2.34, 2.35, 2.28]}, "spacings_between_them_A": [1.045, 1.858, 1.182, 1.762, 1.215, 1.763, 1.181, 1.86, 1.043], "their_changes_from_the_crystal's_percent": [-29.2, 26.0, -19.9, 19.4, -17.6, 19.5, -20.0, 26.1, -29.3], "each_face's_anions_and_any_foreign_ones_inside": {"top": ["2 F on 1 cation at 1.77 Å, -0.62 e", "2 F on 2 cations at 2.00 Å, -0.73 e", "6 O on 2 cations at 1.83 Å, -1.09 e"], "bottom": ["2 F on 1 cation at 1.77 Å, -0.62 e", "2 F on 2 cations at 2.00 Å, -0.73 e", "6 O on 2 cations at 1.83 Å, -1.09 e"]}, "cell_A": [[9.168, 0.0, 0.0], [0.0, 9.168, 0.0], [0.0, 0.0, 30.6]], "fractional_positions": {"F": "0.7560 0.7366 0.7717; 0.7519 0.2743 0.7715; 0.5951 0.3950 0.7137; 0.9026 0.6051 0.7136; 0.3537 0.8463 0.2860; 0.1437 0.1549 0.2860; 0.0241 0.9967 0.2285; 0.4856 0.9931 0.2283", "O": "0.3898 0.1111 0.7203; 0.1091 0.8903 0.7203; 0.3914 0.6075 0.7187; 0.1073 0.3937 0.7186; 0.9005 0.0999 0.7161; 0.5975 0.9007 0.7161; 0.6493 0.6500 0.6714; 0.8498 0.3510 0.6712; 0.6483 0.1540 0.6707; 0.8506 0.8473 0.6706; 0.1519 0.1475 0.6674; 0.3467 0.8537 0.6673; 0.1508 0.6503 0.6673; 0.3478 0.3509 0.6672; 0.4017 0.6003 0.6222; 0.0970 0.4006 0.6222; 0.5994 0.9011 0.6218; 0.8992 0.0998 0.6218; 0.5986 0.4031 0.6213; 0.9001 0.5978 0.6213; 0.0966 0.9008 0.6212; 0.4020 0.1001 0.6212; 0.8470 0.8487 0.5730; 0.8470 0.3475 0.5730; 0.6515 0.6532 0.5730; 0.6514 0.1519 0.5729; 0.1508 0.6510 0.5715; 0.3478 0.3497 0.5715; 0.1502 0.1516 0.5714; 0.3483 0.8492 0.5714; 0.5981 0.4023 0.5252; 0.9004 0.5984 0.5252; 0.4012 0.5996 0.5246; 0.0973 0.4010 0.5246; 0.5978 0.9030 0.5245; 0.9007 0.0976 0.5245; 0.0974 0.9014 0.5241; 0.4011 0.0992 0.5241; 0.6501 0.6525 0.4759; 0.8483 0.3482 0.4759; 0.8468 0.8486 0.4754; 0.6517 0.1520 0.4754; 0.1501 0.6522 0.4753; 0.3484 0.3484 0.4753; 0.3470 0.8494 0.4747; 0.1515 0.1512 0.4747; 0.5984 0.4017 0.4285; 0.9000 0.5989 0.4285; 0.0989 0.4021 0.4285; 0.3996 0.5985 0.4284; 0.9011 0.0985 0.4270; 0.5972 0.9021 0.4270; 0.4024 0.0985 0.4270; 0.0960 0.9022 0.4269; 0.8488 0.3476 0.3788; 0.6498 0.6528 0.3787; 0.1519 0.1512 0.3786; 0.3467 0.8492 0.3786; 0.8484 0.8505 0.3782; 0.6500 0.1500 0.3781; 0.1494 0.6524 0.3778; 0.3493 0.3479 0.3777; 0.0993 0.4011 0.3327; 0.3996 0.5992 0.3326; 0.6022 0.4023 0.3326; 0.8967 0.5979 0.3325; 0.5966 0.8993 0.3293; 0.9024 0.1007 0.3292; 0.1004 0.9000 0.3287; 0.3981 0.0997 0.3285; 0.6492 0.1524 0.2836; 0.8489 0.8484 0.2836; 0.1428 0.6419 0.2814; 0.3559 0.3583 0.2814; 0.6394 0.6402 0.2797; 0.8594 0.3599 0.2797", "Ti": "0.7370 0.7621 0.7146; 0.7633 0.2409 0.7146; 0.2494 0.7519 0.7072; 0.2498 0.2496 0.7072; 0.0048 0.9878 0.6786; 0.4944 0.0138 0.6785; 0.4882 0.5188 0.6750; 0.0112 0.4828 0.6750; 0.7454 0.2487 0.6179; 0.7527 0.7515 0.6179; 0.2453 0.7546 0.6142; 0.2531 0.2462 0.6142; 0.5052 0.9964 0.5777; 0.9931 0.0041 0.5777; 0.5049 0.4993 0.5771; 0.9934 0.5011 0.5771; 0.7458 0.7494 0.5203; 0.7529 0.2513 0.5203; 0.2484 0.7496 0.5194; 0.2501 0.2509 0.5194; 0.4986 0.5013 0.4806; 0.9999 0.4994 0.4806; 0.4982 0.0039 0.4797; 0.0005 0.9966 0.4797; 0.2496 0.7561 0.4229; 0.2486 0.2448 0.4228; 0.7452 0.2444 0.4222; 0.7530 0.7563 0.4222; 0.5034 0.5043 0.3858; 0.9950 0.4962 0.3858; 0.5003 0.9965 0.3821; 0.9974 0.0045 0.3821; 0.2320 0.7384 0.3250; 0.2672 0.2610 0.3250; 0.7622 0.2548 0.3213; 0.7370 0.7449 0.3213; 0.9984 0.4997 0.2928; 0.5007 0.5000 0.2927; 0.9899 0.9859 0.2854; 0.5107 0.0124 0.2854"}}, "run_times": ["a search of the faces with the learned potential PET-MAD, 5 runs (30 to 124 atoms): 91 to 739 s each on 16 vCPUs (AMD EPYC, Intel Xeon).", "relaxations with the learned potential PET-MAD (124 atoms): 49 s on 8 vCPUs (Intel Xeon).", "a film's PBEsol single point in Quantum ESPRESSO (30 atoms): 217 s on 16 vCPUs (AMD EPYC).", "a crystal's PBEsol single point in Quantum ESPRESSO (6 atoms): 32 s on 8 vCPUs (AMD EPYC)."]}